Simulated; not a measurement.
{"formula": "K2PbZnCl6", "space_group": "R-3", "property": "spin–orbit splittings at the band edges", "method": {"name": "r²SCAN with spin–orbit coupling", "program": "dft", "known_error": "In our tests on 11 semiconductors with no atom heavier than tellurium, r²SCAN's split-off energies were typically 5% under the measured ones (in Carrier and Wei, arXiv:cond-mat/0403409), while its gaps are usually too narrow, and its spin splittings have had only one test against measurement (Sakano et al., arXiv:1205.3005)."}, "notes": ["The bands, and so the gap, were made self-consistent with spin–orbit coupling, with no atom moved.", "The crystal has an inversion, which with time reversal keeps every level twofold, so no band's spins are split.", "Coordinates of k are in the reciprocal axes of the conventional cell.", "The remaining notes are on the crystal's structure and ground state.", "Without spin–orbit coupling, the gap in r²SCAN+rVV10 of a halide of Tl or Pb is typically about 10% too narrow.", "With spin–orbit coupling a gap in r²SCAN+rVV10 is usually too narrow, so it needn't be nearer the real one than the gap without."], "structure": {"cell": {"a": 7.412, "c": 17.22}, "sites": [["K", "6c", 0, 0, 0.2654], ["Pb", "3a", 0, 0, 0], ["Zn", "3b", 0, 0, 0.5], ["Cl", "18f", 0.0336, 0.4318, 0.2475]], "relaxed_in": "r²SCAN+rVV10", "starting_structure": "a calculated one from the Alexandria database"}, "values": {"r²SCAN_gap_without_the_coupling_eV": 3.51, "r²SCAN_gap_with_the_coupling_eV": 3.18, "valence_top_at": "zone-boundary point k = (0, 0.5, 1)", "conduction_bottom_at": "zone-boundary point k = (0.5, 0, 0.5)", "valence_spin_splitting_meV": 0, "valence_spin_splitting_coefficient_α_eV_Å": 0, "conduction_spin_splitting_meV": 0, "conduction_spin_splitting_coefficient_α_eV_Å": 0}, "ground_state": {"method": "r²SCAN+rVV10", "program": "dft", "energy_above_hull_meV_per_atom": 62, "magnetic_order": "none"}, "notes_on_the_results": {"notes": ["Without the coupling, the conduction edge at the zone-boundary point k = (0.5, 0, 0.5) has three levels within 1.98 eV. With it, the second pair of levels there lies 1.48 eV higher than the first, and the third 2.45 eV higher. The closest fit to one threefold level has a split-off energy of 1.20 eV. That doesn't count as a value, since levels so far apart may be unrelated, and fit by chance.", "Without the coupling, the valence edge isn't a threefold level that lies clear of the other bands, so it gets no split-off energy."]}, "run_times": {"this_property": ["r²SCAN single point, 2 runs (10 atoms): 8 s (50 k-points) and 19 s (162 k-points) on 4 vCPUs (Intel Xeon).", "r²SCAN single point with band energies, 2 runs (10 atoms, 50 k-points): 14 s (bands at 14 k-points) and 27 s (bands at 42 k-points) on 4 vCPUs (Intel Xeon).", "r²SCAN+SOC single point with band energies (10 atoms, 50 k-points, with a search for the band edges over many further k-points): 12 s on 16 vCPUs (Intel Xeon).", "Together these used 7.7 vCPU-minutes."]}}